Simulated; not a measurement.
{"formula": "RbMnPaO5", "space_group": "Cc", "property": "relaxed structure and formation energy", "method": {"name": "r²SCAN+U (U = 1.7 eV on Mn)", "program": "dft", "known_error": "On oxides and halides with a U in our tests, it missed measured formation enthalpies by 0.03 eV per atom and volumes by 1% on average."}, "notes": ["A learned potential took the relaxation's first steps, and DFT finished it. No distortion of lower symmetry was looked for, except any that an order of spins or orbitals brings, so the crystal may be unstable against one.", "The values with spin–orbit coupling rest on a further run, with no atom moved and the spins started along c. All the others leave it out. With Pa to Cm we haven't tested the coupling's effect on the formation energy against measurement, and it can differ much between functionals and between programs.", "The hull is built from a list of measured and predicted phases of these elements, in the same method. Most of those were relaxed by a learned potential and then loosely by DFT, which in a few left the potential's cell as it was.", "The energies of the metals with a U, and of O₂, F₂ and Cl₂, each have a shift that is fitted to measured formation enthalpies.", "A label such as O1 counts that element's sites, in the structure's order.", "The formation energy is relative to bcc Rb, Mn's fitted energy, tetragonal Pa and O₂'s fitted energy.", "Our list of phases has no other structure of this formula, so none was compared.", "Few compounds of Pa have been made, so a missing competing phase is likelier than usual.", "Protactinium has no stable isotope, so this crystal is radioactive.", "In our tests on oxides, the gap in r²SCAN with a U missed measured ones by 0.5 eV on average, and was about as often too wide as too narrow.", "r²SCAN+U can choose the wrong magnetic order, or give one to a crystal that really has none.", "With a U, an order of the d orbitals can distort a crystal far more than it really does."], "caution": "Some of these results are doubtful; see the notes after them.", "structure": {"cell": {"a": 7.616, "b": 10.145, "c": 7.977, "beta": 117.64}, "sites": [["Rb", "4a", 0, 0.1658, 0], ["Mn", "4a", 0.0082, 0.189, 0.4979], ["Pa", "4a", 0.0055, 0.4977, 0.7409], ["O", "4a", 0.013, 0.4311, 0.9949], ["O", "4a", 0.0795, 0.2985, 0.3693], ["O", "4a", 0.2037, 0.069, 0.6199], ["O", "4a", 0.3169, 0.4202, 0.8582], ["O", "4a", 0.4155, 0.1958, 0.1133]], "relaxed_in": "r²SCAN+U (U = 1.7 eV on Mn)", "before_relaxation": {"source": "a calculated one from the Alexandria database", "space_group": "C2/c", "cell": {"a": 7.563, "b": 10.309, "c": 8.061, "beta": 116.51}, "sites": [["Rb", "4e", 0, 0.3308, 0.25], ["Mn", "4e", 0, 0.6861, 0.25], ["Pa", "4a", 0, 0, 0], ["O", "4e", 0, 0.0667, 0.25], ["O", "8f", 0.0743, 0.1982, 0.6214], ["O", "8f", 0.1915, 0.4316, 0.8827]]}}, "values": {"formation_energy_eV_per_atom": -2.649, "energy_above_hull_meV_per_atom": 203, "band_gap_eV": 0.91, "gap_is_direct": false, "least_direct_gap_eV": 0.97, "density_g_per_cm3": 5.49, "volume_Å3_per_atom": 17.06, "magnetic_order": "ferromagnetic", "kind_of_order_is_decided_in_this_method": true, "net_moment_μB_per_formula_unit": 3.0, "formation_energy_with_spin_orbit_eV_per_atom": -2.665, "band_gap_with_spin_orbit_eV": 0.86, "dimensions_of_bonding": 3, "is_polar": true, "nearest_neighbours_Å": {"Mn–O": 1.76, "Pa–O": 2.11, "Rb–O": 2.69}, "neighbours": {"Rb": "7 O at 2.69 to 3.17 Å", "Mn": "4 O (2 at 1.76 and 2 at 1.82 Å) [MnO₄ tetrahedron, angles 99 to 125°]", "Pa": "6 O at 2.11 to 2.26 Å [PaO₆ octahedron, angles 83 to 98°]", "O1": "2 Pa at 2.11 and 2.12 Å (141° apart) and 1 Rb at 2.69 Å", "O2 and O5": "1 Mn at 1.76 to 1.82 Å, 1 Pa at 2.17 to 2.26 Å and 2 Rb at 2.88 to 3.17 Å", "O3 and O4": "1 Mn at 1.76 to 1.82 Å, 1 Pa at 2.16 to 2.25 Å and 1 Rb at 2.76 to 2.82 Å"}, "shortest_distances_of_other_pairs_Å": {"Rb–Mn": 3.6, "Mn–Pa": 3.69, "Rb–Pa": 3.76, "Pa–Pa": 3.99}, "lowest_mixture_of_other_formulas": [{"formula": "RbPaO3", "space_group": "Pm-3m", "share_of_atoms": 0.521, "formation_energy_eV_per_atom": -3.445, "structure_is_from": "the Materials Project"}, {"formula": "RbMn6O12", "space_group": "P-1", "share_of_atoms": 0.396, "formation_energy_eV_per_atom": -1.944, "structure_is_from": "the Materials Project"}, {"formula": "Pa2O5", "space_group": "R-3m", "share_of_atoms": 0.073, "formation_energy_eV_per_atom": -3.954, "structure_is_from": "our own calculations"}, {"formula": "O2", "share_of_atoms": 0.01}], "energy_above_that_mixture_meV_per_atom": 203}, "notes_on_the_results": {"notes": ["The crystal's relaxation began in space group C2/c with 16 atoms in the primitive cell, and didn't keep that symmetry.", "Through its 4 O, Mn shares corners with 4 Pa. Through its 6 O, Pa shares corners with 4 Mn and 2 Pa (Pa–O–Pa 141°). That count leaves out Rb.", "Occupations of the d shells' natural orbitals, out of 1 for each spin, with U = 1.7 eV on Mn: Mn, majority 0.99 × 2, 0.98, 0.49, 0.48 and minority 0.30, 0.28, 0.21, 0.17, 0.15.", "The electrons with a U may settle in several states, and this is the lowest that a search found in this cell. The orbitals with a U have less symmetry than the starting structure, and the atoms were free to follow.", "The band gap is indirect, from the zone-boundary point k = (0, 1, 0) to a point near k = (0.41, 0, 0). Both edges of the gap belong to the majority spin. The least direct gap within one spin lies at a point near k = (0, 0.44, 0). Here k is in the reciprocal axes of the conventional cell."]}, "run_times": {"relaxation_and_ground_state": ["The learned potential PET-OMat, first guess at the structure, which DFT may not use (16 atoms): 16 s on 4 vCPUs (AMD EPYC).", "r²SCAN+U single point, 13 runs (16 atoms): from 40 s (36 k-points, spin-polarised) to 83 s (48 k-points, spin-polarised, light settings) on 4 vCPUs (Intel Xeon), summing to 12 min.", "r²SCAN+U single point, 11 runs (spin-polarised): from 17 s (16 atoms, 45 k-points, light settings) to 3.2 min (64 atoms, 12 k-points, light settings) on 16 vCPUs (Intel Xeon), summing to 12 min.", "r²SCAN+U search for the lowest filling of the orbitals, 3 runs (16 atoms, 12 k-points, spin-polarised, light settings): 26 to 89 s each on 4 vCPUs (Intel Xeon), summing to 2.6 min.", "r²SCAN+U relaxation, 3 runs (spin-polarised): from 56 s (16 atoms, 84 k-points, 2 steps) to 12 min (16 atoms, 84 k-points, 16 steps) on 16 vCPUs (Intel Xeon), summing to 25 min.", "r²SCAN+U single point with band energies, 4 runs (16 atoms, spin-polarised): from 27 s (45 k-points, bands at 20 k-points) to 3.5 min (180 k-points, bands at 178 k-points) on 16 vCPUs, summing to 5.8 min.", "r²SCAN+U+SOC single point with band energies (16 atoms, 45 k-points, bands at 20 k-points): 1.7 min on 16 vCPUs (AMD EPYC).", "Together these used 13 vCPU-hours."]}}